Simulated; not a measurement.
{"formula": "WMo", "space_group": "Fd-3m", "property": "a calculation that gave no result", "of": {"calculation": "a search for hops corrected by DFT", "settings": {"ion": "Mo", "by": "interstitial", "directions": 1}}, "method": {"name": "a search for hops corrected by DFT, for the crystal as relaxed in r²SCAN", "program": "UPET 0.3.1, and the DFT code"}, "structure": {"origin_choice": 2, "cell": {"a": 6.32}, "sites": [["W", "8a", 0.125, 0.125, 0.125], ["Mo", "8b", 0.375, 0.375, 0.375]], "relaxed_in": "r²SCAN", "starting_structure": "an ordered model of a disordered alloy, made by putting other elements into a structure from the Materials Project or the Crystallography Open Database and relaxing it with the learned potential PET-OMat"}, "ground_state": {"method": "r²SCAN", "program": "dft", "energy_above_hull_meV_per_atom": 7, "magnetic_order": "none"}, "notes_on_the_results": {"notes": ["No barrier is given for interstitial Mo, since DFT didn't settle the saddle in 10 steps from the learned potential's structure. The search ran in the learned potential PET-MAD, in a supercell of 64 atoms that repeats every 10.9 Å, with the crystal's lattice held. The interstitial is neutral, since the crystal is a metal. As the potential relaxes it in this supercell, without DFT, the interstitial is a pair of Mo atoms 2.20 Å apart that share one Mo site. Energies are counted from the interstitial's lowest form, and the potential's values, in the same supercell, are in brackets. Those, and the lengths of the hops, come from structures that the potential relaxed and DFT didn't. The hops calculated in r²SCAN are one in which 3 atoms move together, by 0.96, 0.96 and 0.88 Å, with its saddle at 0.14 eV (0.16); one in which 3 atoms move together, by 1.87, 0.96 and 0.96 Å, at 0.17 eV (0.25). DFT's steps broke off before they had settled the saddle at 0.17 eV, so that energy is only the last step's, and is no result. The potential's own energies, on structures that it relaxed and DFT didn't, give 0.16 eV in this supercell. Taken as they stand, DFT's give a path in all three directions at 0.14 eV. That figure comes from a run that broke down, so it is no result. In the supercell the potential has 0.25 eV for the saddle that limits its own easiest path, and on the same structures, with no atom moved, a second potential, PET-OMat, has 0.58 eV.", "The remaining notes are on the crystal's structure and ground state.", "The crystal lies 7 meV per atom above another structure of this formula, one from OQMD in space group Pm-3m."]}, "run_times": {"this_calculation": ["The learned potential PET-MAD, relaxations and nudged elastic bands for an interstitial's hops (65 atoms, at least 4 paths, minima and saddles relaxed again with 257 atoms): 8.9 min on 16 vCPUs (AMD EPYC).", "The learned potential PET-MAD, finite-difference Hessian to precondition DFT's steps, 3 runs (65 atoms): 48 to 57 s each on 4 vCPUs (AMD EPYC), summing to 2.7 min.", "r²SCAN single point, 22 runs (65 atoms, 4×4×4 k-mesh): 95 s to 3.6 min each on 16 vCPUs (AMD EPYC), summing to 59 min.", "Together these used 18 vCPU-hours."]}}